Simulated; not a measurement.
{"formula": "Cu3PSe3S", "space_group": "Cm", "property": "point defect", "of": {"defect": "interstitial Se"}, "method": {"name": "HSE06 supercell at one k-point, with the atoms held where r²SCAN left them after a search in PBEsol, and corrected for its size", "program": "VASP 6.6.1, with our DFT code for the band gap and the permittivities, our DFT code for the step to the valence-band top, and pydefect 0.10.1 for the correction", "known_error": "This sort of defect wasn't checked systematically, but donors' levels deeper than 0.1 eV were 0.3 eV from measured ones on average, and anion vacancies' 0.5 eV. Any check of this hybrid's levels against measurement, here or in the notes, used r²SCAN's step from the supercell's highest filled level to the valence-band top. None was repeated with the hybrid's own step, which is used here. That step is calculated in our DFT code, and is taken to be the same in VASP."}, "notes": ["Charges from +2 to −2 were calculated, in a supercell of 48 atoms whose images lie 10.1 Å apart. There, at one mean-value k-point, away from Γ, VASP relaxed 45 defect structures with PBEsol, and then, with r²SCAN, the best at each charge that the defect held. A relaxation stops, often at its first step in the second functional, once it is predicted to gain under 4 meV more in the first or 8 meV in the second, and that gain is counted. One that runs out of steps may have up to 50 meV left. The size correction (after Kumagai and Oba) uses a static permittivity of 12.4 to 13.0 by axis, from our DFT code's perturbation theory with r²SCAN. That functional gives this crystal a direct gap of only 0.52 eV, so the permittivity is a rough one, from a coarse k-mesh that avoids the points of high symmetry.", "Each charge's spin was chosen at a k-point that splits degenerate levels, and in PBEsol unless another came close there, so a higher one may be the true one. Only its likeliest places were calculated, so a lower one may have been missed. Only the nearest neighbours are listed, so longer bonds may be left out.", "The remaining notes are on the crystal's structure and ground state.", "r²SCAN puts Cu's and Ag's filled d levels too high, so such a compound's gap is typically 0.6 to 1.1 eV too narrow, and can close."], "caution": "Some of these results are doubtful; see the notes after them.", "values": {"host_band_gap_eV": 1.13, "stable_charges": [0], "further_charges_may_be_stable": true, "transition_levels": []}, "structure": {"cell": {"a": 7.631, "b": 7.695, "c": 6.525, "beta": 125.21}, "sites": [["Cu", "2a", 0, 0, 0], ["Cu", "4b", 0.0215, 0.2646, 0.5257], ["P", "2a", 0.5215, 0, 0.0083], ["Se", "2a", 0.1551, 0, 0.7593], ["Se", "4b", 0.1388, 0.2603, 0.2568], ["S", "2a", 0.6315, 0, 0.7748]], "relaxed_in": "r²SCAN", "starting_structure": "a calculated one from the Open Quantum Materials Database"}, "ground_state": {"method": "r²SCAN", "program": "our DFT code", "energy_above_hull_meV_per_atom": 11, "magnetic_order": "none"}, "notes_on_the_results": {"notes": ["VASP then ran HSE06 on eight of the defect's structures and on the perfect cell, with the atoms held. Those are the states that were stable in r²SCAN or might become so, and the hybrid hasn't tested any other charge. The valence-band top is the perfect cell's highest level, moved by HSE06's own step from its k-point to the true top, and the gap of 1.1 eV is HSE06's by our DFT code. The step from the perfect cell's highest filled level to the valence-band top is 0.28 eV, by two HSE06 runs in our DFT code on r²SCAN's structures: the perfect supercell at its one k-point, and the crystal's own cell on a k-mesh. Having only one k-point shifts that level, usually downwards through the exact exchange, and counting the step from it cancels that error.", "A charge of +1 isn't counted, since its last carriers may belong to the host, and stay near the defect only in so small a cell. But it may be a real state of the defect.", "As the Fermi level rises through the gap, the defect's charge seems to go from +1 to 0. (+1/0) isn't settled, and came out 0.18 eV above the valence-band top and 0.95 eV below the conduction-band bottom. No negative state was found to be stable in the gap (though the crossing (0/−1) lies only 0.46 eV inside the conduction band).", "At a charge of 0, it has 1 S at 2.18 Å and 3 Cu at 2.34 to 2.50 Å, and one S atom has moved 1.4 Å away from it. At a charge of +1, with one unpaired electron and 52% of the atoms' spin on one Se and two Cu, it has 1 Se at 2.24 Å and 2 Cu at 2.37 Å, and one Se atom has moved 1.0 Å away from it.", "At a charge of −1, HSE06 leaves a force of 0.7 eV/Å, net of any in the perfect cell, on an atom of a localised state that misses being stable by 0.46 eV, so that state might gain up to some tenths of an eV by relaxing.", "At charges of +2, 0 and −2, eight of the structures began with this Se exchanged with a nearby S. Low-lying results were relaxed at neighbouring charges too. The promising ones were relaxed with r²SCAN too, and were to count only where they lay over 0.05 eV below the best other structure. In VASP's runs with r²SCAN, those led to a lower structure than the rest of the search did, by 0.49 eV at +2, 0.05 eV at 0 and 0.36 eV at −1. At +2, +1, 0 and −1 the hybrid was run both on the best of those structures and on the best other one, and took the lower by its own energies. At +2 that is the other one, from the rest of the search, which isn't r²SCAN's choice. At 0 this Se shares a site with one S, 2.18 Å away. At −1 this Se has taken the place of one S, and lies 0.41 Å from that site. So the defect is there really Se on S's site, with an interstitial S 2.99 Å away. At −1 that S has 1 P at 2.11 Å and 2 Cu at 2.22 Å. No barrier between the forms was calculated, so a higher one may persist, with other levels. At +1 a structure with this Se sharing S's site and one with it as an ordinary interstitial are about equally low, so which of them the defect takes is uncertain. At 0 a structure with this Se sharing S's site and one with it as an ordinary interstitial are about equally low, so which of them the defect takes is uncertain. Once this Se has the site of one S, and that atom lies about 4.0 Å away or more, the two are taken as separate defects, and aren't counted here. Those may together cost less.", "The remaining notes are on the crystal's structure and ground state.", "The crystal lies 11 meV per atom above another structure of this formula, one from our own calculations in space group Pmn2_1."]}, "run_times": {"this_property": ["Our DFT code, r²SCAN single point (8 atoms, 60 k-points): 7 s on 4 vCPUs (Intel Xeon 6975P-C).", "Our DFT code, HSE06 single point with band energies (8 atoms, 100 k-points, bands at 3 k-points): 86 s on 16 vCPUs (AMD EPYC).", "Our DFT code, r²SCAN single point with band energies (8 atoms, 128 k-points, bands at 4 k-points): 14 s on 4 vCPUs (AMD EPYC).", "Our DFT code, r²SCAN DFPT permittivity and Born charges with their ground state (8 atoms, 60 k-points): 2.8 min on 16 vCPUs (AMD EPYC).", "Our DFT code, r²SCAN DFPT Γ-point phonons with their ground state (8 atoms, 60 k-points): 11 min on 16 vCPUs (AMD EPYC).", "pydefect, finite-size charge corrections, 44 runs: 2 to 4 s each on 4 vCPUs, summing to 2.1 min.", "Our DFT code, HSE06 single point of the perfect supercell for the step to the valence-band top (48 atoms, 1 k-point): 31 s on 16 vCPUs (Intel Xeon).", "Our DFT code, HSE06 single point with band edges for the step to the valence-band top (8 atoms, 125 k-points): 55 s on 16 vCPUs (Intel Xeon).", "Its runs, timed or not, include those on the perfect crystal, and the semilocal search for the defect's structures."]}}